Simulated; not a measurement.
{"material": "amorphous SiO₂/largely crystalline HfO₂ with an oxide layer of 50% C and 50% Y", "family": "dipole layers between amorphous silica and largely crystalline hafnia", "design": {"dopant": "Y", "codopant": "C", "share": 50}, "added_cations_1e14_per_cm2": {"C": 3.63, "Y": 3.63}, "method": "Learned potentials made this structure. NEP89 quenched the two films, and PET-MAD relaxed them, and then, with every mass set to 25 u, melted the middle of the stack at 5000 K, held it at 3200 K for 4.5 ps, cooled it to 1400 K in 9 ps and then to 100 K, and relaxed it. r²SCAN at 500 eV (PAW, Γ point, dipole correction) then relaxed it for up to 12 steps, towards 0.12 eV/Å. Atoms tagged 0 stayed where the potentials put them, and those tagged 2 moved as one body. The undoped stacks' and crystalline oxides' values were calculated beforehand in the DFT code, with the same PAW files. A threshold shift is the vacuum step of a blank, which is the same stack with a layer of HfO₂, less this stack's. In trials with C alone, no chain of bonds joined the silica to the hafnia in 12 of 16 cells. The shift of such a cell is that of two separate faces with the oxide between them, and not of a bonded gate stack. About half of the carbon was free CO₂.", "check_against_measurements": "This method missed its check: for six elements, differences between mean shifts were 0.32 V off, where 0.25 was allowed and predicting no change gives 0.44. That supports a large change's direction, and not its size. The other quantities are unchecked. No measured shift was compared for C. Measured with Y alone, in other stacks: −0.14 V for 0.1 nm of its oxide, and −0.22 V for 0.7 nm (Zheng et al., IEEE Transactions on Electron Devices, 2022).", "limits": "There is no silicon channel, gate metal or fixed charge, and the layer was put at the interface by hand. The potentials have no explicit long-range electrostatics. PET-MAD's energies favour large dipoles more than r²SCAN's do, so it probably exaggerates differences between layers. The slab's free faces can set its gap. The melt's height is fixed by an assumed volume for each oxide, which the added thickness mostly repeats.", "note": "This is one small glass. Its step scatters from glass to glass by 0.6 to 1.2 V, depending on the layer, so only the mean of many is a prediction. A state's shares are as the DFT code divides it among the atoms, and another division would give other shares.", "zero_of_the_shifts": "The blank only adds HfO₂ to HfO₂, which should shift nothing, yet its vacuum step lies 0.26 ± 0.05 V from that of the stack with no layer, for an unknown cause. So the zero of these shifts is unsure by about that much, and those from the blank were mostly more negative than the measured ones.", "threshold_shift_of_all_cells_V": {"mean": -0.481, "standard_error": 0.088, "cells": 124, "mean_from_the_stack_with_no_layer": -0.215}, "r2SCAN": {"vacuum_step_hafnia_less_silica_eV": -0.241, "slab_gap_eV": 4.16, "highest_filled_state_shares": {"Si": 0.0, "O": 0.94, "Hf": 0.05, "C": 0.0, "Y": 0.01}, "lowest_empty_state_shares": {"Si": 0.2, "O": 0.72, "Hf": 0.01, "C": 0.04, "Y": 0.02}, "threshold_shift_V": -2.161, "largest_force_left_eV_per_angstrom": 0.905, "dopants": {"C": {"effective_coordination_number": 2.24, "oxygen_bond_angstrom": 1.191, "share_of_its_oxygens_on_Si": 0.0, "share_of_its_oxygens_on_Hf": 0.11}, "Y": {"effective_coordination_number": 4.58, "oxygen_bond_angstrom": 2.22, "share_of_its_oxygens_on_Si": 0.24, "share_of_its_oxygens_on_Hf": 0.71}}, "Si_O_Si_bridges": 46, "oxygens_on_one_Si": 4, "O_O_bonds": 0}, "structure_from_the_learned_potentials": {"cell_angstrom": [10.5, 10.5, 30.0], "elements": "Si O O O O O Si Si Si O O Si O O O O Si O Si O O Si Si O O O Si O O Si O O Si Si O Si O Si O O Si Si Si O O O O O Si O O O O O O O O O Si O O O Si O Si O Si O O O Si O Hf Hf Hf O O O O O O O O O O O O Hf Hf Hf O O Hf Hf Hf O Hf Hf O Hf Hf O O O O O Hf O O O Hf Hf O Hf O O O Hf O Hf O O O O O O O O Hf O O O O O O Hf Hf Hf O Hf O O O O C O C O O O O Y C O O O O C Y Y O O Y O O O", "tags": "1110001011101001010110000001010001111000110010010101001010110110100101012222112221122111111211222121212111221111211122122111122222122121222111221111111111111111111111", "positions_angstrom": [[9.893, 6.564, 11.101], [8.984, 5.634, 10.112], [4.356, 10.236, 10.028], [1.648, 9.165, 5.82], [3.771, 7.743, 5.442], [7.476, 1.032, 6.083], [3.058, 2.542, 12.65], [8.667, 5.42, 8.496], [4.876, 7.913, 13.461], [2.768, 1.311, 13.597], [5.562, 4.176, 11.321], [5.131, 8.196, 6.229], [0.461, 9.138, 12.737], [7.151, 5.95, 8.376], [3.136, 3.356, 7.385], [6.427, 8.27, 13.126], [9.757, 3.975, 6.474], [0.632, 5.633, 11.524], [4.71, 3.02, 7.357], [3.853, 2.231, 11.243], [1.798, 4.301, 9.571], [0.182, 9.459, 6.436], [2.316, 7.725, 6.138], [6.136, 0.165, 8.105], [9.752, 8.157, 6.098], [8.655, 4.036, 7.662], [6.038, 0.501, 6.545], [2.055, 9.545, 10.787], [9.465, 2.635, 5.668], [1.811, 4.617, 11.157], [4.958, 1.707, 6.419], [1.26, 6.576, 5.719], [10.224, 6.617, 6.284], [3.575, 9.091, 10.846], [3.972, 3.741, 13.37], [5.215, 2.755, 10.526], [8.998, 8.571, 14.76], [5.891, 5.716, 7.387], [1.317, 1.88, 8.687], [0.708, 3.971, 7.191], [5.915, 0.143, 9.761], [4.476, 4.923, 12.36], [0.189, 0.71, 8.846], [9.818, 6.382, 7.855], [6.708, 0.295, 13.557], [0.458, 9.828, 8.012], [9.933, 0.17, 5.72], [6.3, 1.542, 10.558], [9.016, 1.282, 6.436], [1.688, 3.303, 12.11], [6.062, 6.858, 6.213], [10.387, 0.209, 10.368], [9.345, 1.273, 8.057], [4.539, 5.926, 8.279], [3.716, 7.659, 10.111], [2.402, 7.455, 7.748], [9.25, 7.026, 12.565], [9.585, 5.311, 5.546], [0.498, 9.362, 11.075], [3.219, 5.354, 11.446], [4.741, 8.423, 7.8], [3.942, 8.795, 12.419], [9.491, 8.534, 13.22], [5.104, 2.772, 8.902], [6.997, 9.691, 12.433], [5.697, 9.625, 5.723], [1.774, 3.389, 8.256], [10.371, 7.986, 10.448], [5.662, 4.224, 6.787], [4.892, 6.268, 13.21], [3.788, 7.325, 8.555], [6.635, 9.613, 10.82], [4.372, 4.506, 24.118], [7.872, 9.758, 24.136], [6.121, 1.841, 23.022], [7.872, 0.726, 22.744], [4.815, 10.037, 19.086], [0.581, 7.356, 18.716], [6.123, 8.464, 24.506], [4.373, 3.253, 22.533], [7.875, 8.508, 22.551], [6.944, 4.728, 16.336], [4.173, 2.033, 18.835], [6.119, 5.653, 24.551], [6.118, 0.407, 24.558], [0.854, 1.336, 15.768], [6.215, 2.26, 20.65], [10.439, 8.575, 17.074], [2.696, 0.568, 18.847], [4.932, 8.979, 17.114], [6.091, 7.726, 20.911], [4.372, 0.725, 22.736], [9.429, 6.158, 19.082], [1.009, 3.178, 20.402], [4.371, 9.76, 24.133], [0.871, 0.727, 22.737], [0.871, 4.507, 24.124], [8.083, 3.327, 20.296], [4.374, 8.505, 22.55], [6.14, 1.2, 18.749], [7.87, 4.505, 24.122], [7.612, 2.642, 15.793], [2.622, 0.41, 24.554], [9.204, 2.878, 13.101], [8.158, 2.08, 18.718], [2.599, 7.32, 20.916], [2.623, 7.096, 23.031], [9.618, 3.214, 24.497], [9.608, 1.992, 20.864], [6.205, 0.073, 16.922], [4.23, 8.402, 20.365], [0.948, 8.529, 20.335], [9.625, 8.466, 24.507], [7.918, 8.657, 20.484], [9.608, 7.236, 20.88], [4.448, 7.587, 18.515], [7.872, 5.981, 22.738], [9.621, 1.844, 23.026], [7.478, 10.34, 19.568], [9.623, 7.097, 23.032], [2.623, 5.654, 24.551], [9.764, 9.741, 20.52], [9.194, 10.219, 17.188], [7.859, 7.438, 18.945], [2.605, 1.922, 20.948], [2.623, 3.214, 24.489], [0.867, 3.254, 22.54], [9.623, 0.409, 24.558], [2.622, 1.843, 23.02], [7.871, 3.254, 22.536], [2.482, 4.347, 19.961], [9.621, 5.654, 24.552], [0.873, 5.978, 22.737], [1.248, 3.615, 15.719], [0.872, 8.504, 22.55], [9.621, 0.63, 19.068], [0.872, 9.761, 24.132], [6.122, 7.096, 23.03], [6.12, 3.212, 24.491], [4.186, 3.415, 20.376], [5.284, 4.924, 19.981], [9.102, 4.845, 14.312], [4.373, 5.979, 22.733], [2.622, 8.466, 24.504], [9.138, 3.855, 13.707], [0.875, 9.82, 18.536], [1.068, 2.481, 15.74], [9.97, 4.488, 20.158], [6.098, 2.994, 17.407], [1.168, 8.721, 15.649], [6.326, 7.588, 16.545], [7.744, 0.388, 15.511], [6.899, 3.432, 16.519], [2.88, 6.102, 16.451], [8.607, 9.561, 12.353], [0.923, 1.825, 18.848], [7.835, 4.843, 19.023], [2.399, 6.144, 15.398], [7.892, 6.672, 15.475], [2.597, 9.992, 14.804], [3.252, 10.261, 16.944], [9.406, 6.728, 16.954], [6.094, 6.006, 18.378], [2.626, 9.768, 20.361], [4.325, 8.493, 14.896], [1.928, 6.178, 14.339]]}, "structure_after_r2SCAN": {"cell_angstrom": [10.5, 10.5, 30.0], "elements": "Si O O O O O Si Si Si O O Si O O O O Si O Si O O Si Si O O O Si O O Si O O Si Si O Si O Si O O Si Si Si O O O O O Si O O O O O O O O O Si O O O Si O Si O Si O O O Si O Hf Hf Hf O O O O O O O O O O O O Hf Hf Hf O O Hf Hf Hf O Hf Hf O Hf Hf O O O O O Hf O O O Hf Hf O Hf O O O Hf O Hf O O O O O O O O Hf O O O O O O Hf Hf Hf O Hf O O O O C O C O O O O Y C O O O O C Y Y O O Y O O O", "tags": "1110001011101001010110000001010001111000110010010101001010110110100101012222112221122111111211222121212111221111211122122111122222122121222111221111111111111111111111", "positions_angstrom": [[9.987, 6.508, 11.029], [9.035, 5.568, 10.096], [4.429, 10.178, 10.027], [1.648, 9.165, 5.82], [3.771, 7.743, 5.442], [7.476, 1.032, 6.083], [3.058, 2.422, 12.573], [8.667, 5.42, 8.496], [4.992, 7.712, 13.243], [2.707, 1.162, 13.435], [5.671, 4.012, 11.305], [5.131, 8.196, 6.229], [0.551, 9.096, 12.606], [7.151, 5.95, 8.376], [3.136, 3.356, 7.385], [6.521, 8.049, 12.805], [9.757, 3.975, 6.474], [0.755, 5.643, 11.462], [4.71, 3.02, 7.357], [3.873, 2.133, 11.169], [1.812, 4.316, 9.538], [0.182, 9.459, 6.436], [2.316, 7.725, 6.138], [6.136, 0.165, 8.105], [9.752, 8.157, 6.098], [8.655, 4.036, 7.662], [6.038, 0.501, 6.545], [2.09, 9.553, 10.66], [9.465, 2.635, 5.668], [1.885, 4.569, 11.127], [4.958, 1.707, 6.419], [1.26, 6.576, 5.719], [10.224, 6.617, 6.284], [3.591, 9.054, 10.789], [4.012, 3.579, 13.303], [5.256, 2.639, 10.5], [9.035, 8.447, 14.58], [5.891, 5.716, 7.387], [1.317, 1.88, 8.687], [0.708, 3.971, 7.191], [5.976, 0.066, 9.717], [4.562, 4.739, 12.301], [0.189, 0.71, 8.846], [9.818, 6.382, 7.855], [6.632, 0.097, 13.247], [0.458, 9.828, 8.012], [9.933, 0.17, 5.72], [6.354, 1.447, 10.509], [9.016, 1.282, 6.436], [1.717, 3.238, 12.034], [6.062, 6.858, 6.213], [10.388, 0.193, 10.349], [9.345, 1.273, 8.057], [4.539, 5.926, 8.279], [3.7, 7.603, 10.104], [2.402, 7.455, 7.748], [9.346, 6.94, 12.493], [9.585, 5.311, 5.546], [0.538, 9.329, 10.966], [3.335, 5.217, 11.372], [4.741, 8.423, 7.8], [3.988, 8.692, 12.326], [9.612, 8.46, 13.097], [5.104, 2.772, 8.902], [7.073, 9.508, 12.198], [5.697, 9.625, 5.723], [1.774, 3.389, 8.256], [10.422, 7.938, 10.358], [5.662, 4.224, 6.787], [5.031, 6.081, 13.079], [3.788, 7.325, 8.555], [6.791, 9.462, 10.576], [4.499, 4.04, 23.417], [7.999, 9.292, 23.435], [6.249, 1.375, 22.32], [7.999, 0.26, 22.042], [5.012, 9.621, 18.56], [0.707, 6.933, 18.007], [6.251, 7.998, 23.804], [4.5, 2.787, 21.832], [8.003, 8.041, 21.85], [6.949, 4.471, 15.729], [4.321, 1.614, 18.191], [6.247, 5.187, 23.849], [6.246, -0.059, 23.856], [-0.037, 1.126, 14.653], [6.345, 1.843, 20.017], [10.446, 8.193, 16.477], [2.764, 0.227, 18.316], [5.085, 8.652, 16.61], [6.237, 7.229, 20.177], [4.499, 0.259, 22.035], [9.569, 5.728, 18.35], [1.127, 2.796, 19.724], [4.498, 9.294, 23.432], [0.999, 0.261, 22.036], [0.999, 4.041, 23.422], [8.196, 2.944, 19.618], [4.501, 8.039, 21.848], [6.27, 0.804, 18.162], [7.998, 4.039, 23.42], [7.806, 2.472, 15.178], [2.749, -0.056, 23.853], [8.723, 2.368, 12.373], [8.26, 1.693, 18.061], [2.721, 6.867, 20.22], [2.751, 6.63, 22.329], [9.746, 2.748, 23.795], [9.73, 1.591, 20.192], [6.338, -0.249, 16.362], [4.349, 7.976, 19.722], [1.075, 8.073, 19.654], [9.752, 8.0, 23.805], [8.059, 8.217, 19.8], [9.726, 6.763, 20.172], [4.54, 7.183, 17.872], [8.0, 5.515, 22.037], [9.748, 1.378, 22.324], [7.632, 9.949, 18.978], [9.75, 6.631, 22.33], [2.751, 5.188, 23.85], [9.889, 9.284, 19.915], [9.301, 9.917, 16.667], [8.07, 7.102, 18.18], [2.711, 1.458, 20.224], [2.75, 2.748, 23.788], [0.994, 2.788, 21.838], [9.75, -0.057, 23.857], [2.749, 1.377, 22.318], [7.998, 2.788, 21.835], [2.619, 3.936, 19.319], [9.749, 5.188, 23.85], [1.001, 5.512, 22.036], [0.557, 3.331, 15.076], [0.999, 8.038, 21.848], [9.739, 0.221, 18.508], [0.999, 9.295, 23.431], [6.25, 6.63, 22.328], [6.248, 2.746, 23.789], [4.323, 3.006, 19.705], [5.451, 4.47, 19.309], [8.179, 4.496, 13.074], [4.5, 5.513, 22.031], [2.749, 8.0, 23.802], [8.427, 3.411, 12.754], [0.959, 9.421, 17.943], [0.266, 2.236, 14.865], [10.095, 4.052, 19.418], [6.22, 2.656, 16.754], [1.231, 8.362, 15.108], [6.454, 7.266, 15.929], [7.932, 0.215, 15.09], [6.994, 3.171, 15.903], [3.227, 5.183, 16.147], [8.693, 9.454, 12.22], [1.031, 1.446, 18.173], [7.947, 4.47, 18.362], [2.658, 5.436, 15.166], [7.96, 6.319, 14.831], [2.671, 9.7, 14.419], [3.369, 9.925, 16.456], [9.545, 6.249, 16.219], [6.22, 5.664, 17.764], [2.741, 9.319, 19.726], [4.378, 8.204, 14.641], [2.093, 5.688, 14.176]]}, "run_times": ["melt and quench of 2 cells with the learned potential PET-MAD, 64 runs (166 atoms): 2,106 to 6,745 s each on 4 vCPUs (AMD EPYC, Intel Xeon).", "r²SCAN relaxation, 125 runs (166 atoms): 161 to 999 s each on 16 vCPUs (AMD EPYC, Intel Xeon).", "HSE06 single point, 4 runs (166 atoms): 435 to 1,223 s each on 16 vCPUs (AMD EPYC, Intel Xeon)."]}